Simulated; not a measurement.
{"formula": "EuPdIn", "space_group": "P-62m", "property": "relaxed structure and formation energy", "method": {"name": "r²SCAN", "program": "dft", "known_error": "On alloys and other crystals with few anions or none in our tests, it missed measured formation enthalpies by 0.05 eV per atom and volumes by 1.5% on average. Its competing phases and elements may have used any of our builds. Put on one zero, their energies agreed within 0.13 meV per atom in nine of ten, but about one magnetic run in fifty ended in another state."}, "notes": ["A learned potential took the relaxation's first steps, and DFT finished it. No distortion of lower symmetry was looked for, except any that an order of spins or orbitals brings, so the crystal may be unstable against one.", "The hull is built from a list of measured and predicted phases of these elements, in the same method. Most of those were relaxed by a learned potential and then loosely by DFT, which in a few left the potential's cell as it was.", "In our tests the cohesive energies of 22 transition metals missed by 0.4 eV per atom on average, and a compound carries its elements' errors in proportion.", "The states at the Fermi level are averaged over about 0.1 eV.", "A label such as Pd1 counts that element's sites, in the structure's order.", "A real form can lie above another if it is made at high pressure or temperature. DFT can also misrank two forms, as r²SCAN puts rutile above anatase, and hcp Co above bcc.", "r²SCAN puts Eu's filled 4f levels too high, which narrows the gap of a compound of divalent Eu or closes it, and its volume can be 5% too small.", "r²SCAN can choose the wrong magnetic order in a metal."], "caution": "Some of these results are doubtful; see the notes after them.", "values": {"formation_energy_eV_per_atom": -0.77, "energy_above_hull_meV_per_atom": 11, "cohesive_energy_eV_per_atom": 3.66, "band_gap_eV": 0.0, "states_at_fermi_level_per_eV_per_atom": 0.75, "unenhanced_sommerfeld_coefficient_mJ_per_K2_per_mol_of_atoms": 1.77, "density_g_per_cm3": 8.77, "volume_Å3_per_atom": 23.55, "magnetic_order": "antiferromagnetic", "kind_of_order_is_decided_in_this_method": false, "net_moment_μB_per_formula_unit": 0.0, "dimensions_of_bonding": 3, "is_polar": false, "nearest_neighbours_Å": {"Pd–In": 2.83, "Eu–Pd": 3.11}, "neighbours": {"Eu": "5 Pd (4 at 3.11 and 1 at 3.15 Å) and 6 In (2 at 3.33 and 4 at 3.45 Å)", "Pd1": "6 In at 2.83 Å and 3 Eu at 3.15 Å", "Pd2": "3 In at 2.93 Å and 6 Eu at 3.11 Å", "In": "4 Pd (2 at 2.83 and 2 at 2.93 Å), 2 In at 3.31 Å and 6 Eu (2 at 3.33 and 4 at 3.45 Å)"}, "lowest_mixture_of_other_formulas": [{"formula": "Eu2Pd2In", "space_group": "C2/c", "share_of_atoms": 0.556, "formation_energy_eV_per_atom": -0.768, "structure_is_from": "the Materials Project"}, {"formula": "EuPdIn2", "space_group": "Cmcm", "share_of_atoms": 0.444, "formation_energy_eV_per_atom": -0.724, "structure_is_from": "the Materials Project"}], "energy_above_that_mixture_meV_per_atom": -22}, "measured": ["Measured on EuPdIn (Pnma): band gap 0 eV (metallic, no gap).", "Measured on EuInPd (Pnma): volume 23.71 Å³/atom (diffraction)."], "structure": {"cell": {"a": 7.663, "c": 4.167}, "sites": [["Eu", "3f", 0.4115, 0, 0], ["Pd", "1a", 0, 0, 0], ["Pd", "2d", "1/3", "2/3", 0.5], ["In", "3g", 0.7509, 0, 0.5]], "relaxed_in": "r²SCAN", "before_relaxation": {"source": "a calculated one from the Materials Project", "space_group": "P-62m", "cell": {"a": 7.721, "c": 4.134}, "sites": [["Eu", "3f", 0.4106, 0, 0], ["Pd", "1a", 0, 0, 0], ["Pd", "2d", "1/3", "2/3", 0.5], ["In", "3g", 0.75, 0, 0.5]]}}, "notes_on_the_results": {"notes": ["The formation energy is relative to distorted bcc Eu (antiferromagnetic in r²SCAN), fcc Pd (ferromagnetic in r²SCAN, unlike the real metal; the moments lower that metal by about 10 meV per Pd atom) and tetragonal In.", "The crystal lies 11 meV per atom above another structure of this formula, one from the Materials Project in space group Pnma. That structure has a formation energy of −0.781 eV per atom and 23.6 Å³ per atom, and is listed with 12 atoms in its primitive cell. On its own mesh of k-points, that structure's gap is zero in r²SCAN. The Materials Project or the COD lists a sample in that space group.", "The relaxed crystal is itself among the listed phases, one from the Materials Project, and the Materials Project or the COD lists a sample in its space group.", "The magnetic order is undecided, since the lowest states are too close to rank with confidence."]}, "run_times": {"relaxation_and_ground_state": ["r²SCAN single point, 5 runs (9 atoms, spin-polarised): from 18 s (54 k-points) to 68 s (588 k-points) on 4 vCPUs (AMD EPYC), summing to 3.3 min.", "r²SCAN single point, 8 runs (18 atoms, spin-polarised): from 17 s (5×5×5 k-mesh, light settings) to 82 s (294 k-points) on 16 vCPUs (AMD EPYC), summing to 5.5 min.", "r²SCAN relaxation, 2 runs (spin-polarised, 4 steps): 17 s (9 atoms, 225 k-points) and 2.1 min (18 atoms, 294 k-points) on 16 vCPUs (AMD EPYC).", "r²SCAN single point with band energies (18 atoms, 294 k-points, bands at 98 k-points, spin-polarised): 2.2 min on 16 vCPUs (AMD EPYC).", "Together these used 2.9 vCPU-hours."]}}